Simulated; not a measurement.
{"material": "amorphous Ni₄₈Mo₂₂Si₂₁P₉", "family": "amorphous metals", "design": {"base": "Ni", "second": "Si", "second_percent": 21, "third": "Mo", "third_percent": 22, "fourth": "P", "fourth_percent": 9}, "nominal_atomic_percent": {"Mo": 22.0, "Ni": 48.0, "P": 9.0, "Si": 21.0}, "method": "One cell of this glass, which learned potentials quenched from the melt and DFT then relaxed. One cell's values scatter about the glass's. So fast a quench leaves more disorder than a real glass has, and the composition may really crystallise or unmix. VASP then calculated the cells in r²SCAN at one k-point, without spin. A cell counts as relaxed if no force is over 0.15 eV/Å. For the moduli, our DFT code relaxed the atoms of this cell further, to a tolerance of 0.01 eV/Å, in r²SCAN at one k-point, at VASP's volume and with spin treated as in VASP. No atom moved by more than 0.03 Å. Our DFT code then relaxed the atoms again under each of six strains, at ±1%. A cell gives no moduli if an atom then moves by over 0.15 Å. One k-point is coarse for a metal, so a finer mesh could move the moduli either way. The moduli are Voigt's averages, an upper bound. Neighbours are counted within the mean of their solid-angle shells (but within 0.4 Å of the sum of their covalent radii for a pair of B or P with B, Si, P or Ge), and their means are over the atoms. The mean bond length averages each kind of bond's median. The formation energy is from the elements' crystals and molecules, whose runs had their own cutoff and k-meshes, with no correction.", "check_against_measurements": {"summary": "Against measurements on amorphous metals, this method's mean error, and its root-mean-square error in a change, were: density 3% high and 9% (31 cases); Young's modulus 9% low and 17% (58 cases, and 2 with no value). Over amorphous materials of all sorts, they were 1% high and 2% for 50 bond lengths, and 1% high and 13% for 53 coordination numbers. No formation energy or thermal conductivity was compared. Magnetisations were compared almost only for alloys rich in Fe, Co and Ni. The spins start parallel, so a dilute alloy can keep a moment here and really be no ferromagnet, as Co₄₅Y₅₅ did, with 0.12 T. Moduli for which DFT relaxed the atoms under strain, as here, weren't compared with measurements. In those that were, a learned potential proposed how the atoms shift, which relaxes them less fully, and so gives stiffer values. So this record's method is probably further below measured moduli, on average, than that comparison shows.", "properties": {"density": {"bar": "missed, with an error in a change of 9%, against a bar of 5.5% and 80% for predicting no change", "least_change_taken_as_resolved": "10%"}, "Young's modulus": {"bar": "unchecked", "least_change_taken_as_resolved": "22%"}}}, "atoms_in_the_cell": {"Mo": 22, "Ni": 47, "P": 8, "Si": 21}, "density_g_per_cm3": 7.949, "youngs_modulus_gpa": 159.394, "mean_coordination": 11.816, "mean_bond_length_angstrom": 2.587, "formation_energy_ev_per_atom": -0.306, "bulk_modulus_gpa": 213.567, "shear_modulus_gpa": 57.936, "failures": [], "structure_from_the_learned_potential": {"cubic_cell_side_angstrom": 10.621, "positions_angstrom": {"Mo": [[7.368, 5.131, 10.195], [7.282, 8.117, 0.176], [2.719, 6.317, 0.177], [7.509, 1.343, 6.656], [0.557, 5.814, 1.828], [5.816, 9.884, 5.561], [3.805, 10.366, 3.809], [5.761, 9.413, 2.444], [7.815, 0.245, 3.937], [5.946, 6.363, 2.341], [5.396, 10.197, 10.13], [5.745, 7.254, 8.817], [2.975, 8.613, 9.327], [9.527, 4.132, 0.726], [7.381, 4.951, 7.4], [7.794, 3.088, 4.875], [8.364, 7.316, 8.281], [0.569, 7.469, 8.737], [4.763, 3.837, 1.052], [9.28, 8.747, 1.92], [3.167, 9.812, 1.032], [9.464, 9.465, 10.016]], "Ni": [[9.617, 4.955, 5.73], [6.237, 5.436, 4.985], [2.604, 3.891, 9.526], [4.033, 7.679, 6.884], [6.425, 7.555, 6.382], [10.31, 7.669, 6.219], [1.109, 9.613, 5.198], [0.157, 0.773, 3.648], [3.008, 0.6, 9.172], [1.061, 5.003, 4.425], [3.128, 5.128, 2.78], [0.256, 3.133, 9.388], [3.588, 1.905, 5.794], [6.278, 2.168, 2.766], [1.528, 2.272, 7.527], [1.214, 8.848, 2.858], [9.508, 1.56, 0.16], [8.45, 3.017, 9.044], [10.055, 7.031, 3.834], [9.816, 0.541, 5.895], [5.517, 3.33, 6.479], [7.472, 0.046, 1.115], [3.782, 5.873, 4.94], [3.825, 2.364, 3.209], [7.174, 9.647, 8.251], [3.271, 10.219, 6.653], [1.301, 3.06, 2.773], [4.752, 7.968, 0.552], [8.192, 9.201, 6.02], [4.694, 2.137, 9.931], [3.118, 4.291, 6.886], [1.807, 6.344, 6.339], [7.513, 8.051, 3.942], [0.23, 2.805, 5.243], [3.55, 7.75, 2.616], [9.695, 1.07, 8.315], [0.668, 0.004, 1.06], [8.174, 5.48, 3.692], [6.956, 2.373, 0.292], [5.249, 0.922, 7.697], [4.868, 4.596, 8.885], [3.059, 8.367, 4.916], [9.725, 5.112, 8.411], [8.723, 2.428, 2.493], [2.523, 1.883, 0.694], [9.567, 6.78, 10.518], [1.086, 10.385, 7.889]], "P": [[4.932, 9.397, 7.884], [9.38, 0.477, 2.008], [7.807, 0.721, 9.549], [2.051, 0.906, 2.628], [5.18, 5.944, 0.104], [0.909, 1.056, 9.72], [0.653, 5.256, 9.939], [2.311, 4.045, 1.1]], "Si": [[6.326, 2.865, 8.637], [5.19, 4.166, 3.576], [5.033, 5.649, 6.847], [8.44, 6.385, 1.74], [9.926, 4.034, 3.46], [4.861, 1.14, 1.395], [9.721, 9.452, 7.535], [9.397, 3.022, 7.01], [2.994, 6.135, 8.303], [1.856, 8.473, 6.93], [3.725, 2.504, 7.997], [5.611, 1.631, 4.832], [0.962, 8.31, 0.559], [0.835, 4.43, 7.004], [1.804, 6.935, 3.891], [5.182, 7.693, 4.378], [2.713, 3.637, 4.713], [1.55, 1.019, 5.661], [8.323, 6.728, 5.654], [7.227, 4.087, 1.979], [9.725, 9.237, 4.381]]}}, "structure_relaxed_by_dft": {"cubic_cell_side_angstrom": 10.603, "positions_angstrom": {"Mo": [[7.306, 5.053, 10.112], [7.275, 8.114, 0.087], [2.685, 6.389, 0.223], [7.503, 1.233, 6.748], [0.349, 5.907, 1.992], [5.922, 9.74, 5.575], [3.997, 10.404, 3.692], [5.807, 9.359, 2.306], [7.822, 0.136, 3.898], [5.8, 6.326, 2.257], [5.535, 10.245, 9.953], [5.83, 7.198, 8.705], [3.078, 8.576, 9.223], [9.37, 4.197, 0.889], [7.387, 4.81, 7.379], [7.758, 2.825, 4.917], [8.432, 7.118, 8.173], [0.645, 7.34, 8.648], [4.679, 3.837, 0.958], [9.266, 8.76, 1.964], [3.124, 9.802, 0.921], [9.457, 9.382, 9.978]], "Ni": [[9.532, 4.716, 5.66], [6.34, 5.24, 4.864], [2.734, 4.062, 9.445], [4.128, 7.72, 6.761], [6.487, 7.392, 6.231], [10.327, 7.287, 6.256], [1.5, 10.484, 4.861], [10.464, 1.396, 3.661], [2.963, 0.59, 9.131], [1.01, 5.112, 4.507], [2.95, 5.197, 2.676], [0.609, 3.163, 10.274], [3.276, 1.873, 5.667], [6.137, 1.976, 2.827], [1.046, 2.911, 7.956], [1.247, 8.846, 2.847], [9.483, 1.521, 0.16], [8.448, 2.843, 9.042], [9.972, 7.164, 3.884], [9.804, 0.578, 5.852], [5.418, 3.282, 6.439], [7.521, 0.009, 1.086], [3.888, 5.88, 4.782], [3.739, 2.317, 3.118], [7.329, 9.432, 8.148], [3.204, 10.215, 6.755], [1.408, 3.143, 2.791], [4.761, 8.016, 0.454], [8.387, 8.926, 5.813], [4.577, 2.158, 9.791], [2.968, 4.328, 6.775], [2.069, 6.58, 6.246], [7.457, 7.836, 3.755], [0.716, 2.85, 5.508], [3.562, 7.786, 2.539], [9.924, 1.017, 8.26], [0.679, 10.577, 1.163], [8.32, 5.181, 3.486], [6.831, 2.301, 0.29], [5.073, 1.005, 7.542], [4.921, 4.575, 8.727], [3.046, 8.543, 4.843], [9.786, 4.857, 8.643], [8.535, 2.425, 2.468], [2.535, 1.823, 0.836], [9.469, 6.729, 10.469], [1.081, 9.964, 8.424]], "P": [[5.013, 9.42, 7.804], [9.384, 0.506, 2.036], [7.841, 0.645, 9.494], [1.918, 0.853, 2.856], [5.091, 5.948, 10.585], [0.931, 1.033, 9.883], [0.608, 5.389, 10.16], [2.225, 4.03, 0.992]], "Si": [[6.298, 2.774, 8.596], [5.054, 4.162, 3.46], [5.058, 5.598, 6.708], [8.295, 6.483, 1.762], [10.024, 3.718, 3.609], [4.809, 1.117, 1.266], [9.723, 9.353, 7.471], [9.426, 2.942, 7.017], [3.097, 6.144, 8.279], [1.603, 8.693, 6.597], [3.43, 2.501, 7.883], [5.483, 1.55, 4.966], [0.907, 8.284, 0.549], [0.727, 5.009, 6.974], [1.883, 6.976, 3.86], [5.154, 7.725, 4.287], [2.768, 3.756, 4.584], [1.34, 0.994, 6.783], [8.311, 6.516, 5.462], [7.015, 3.983, 1.957], [10.115, 9.435, 4.39]]}}, "run_times": ["tight r²SCAN relaxation in our DFT code, 6 runs (98 to 102 atoms): 27 to 55 s each on 16 vCPUs (AMD EPYC, Intel Xeon).", "r²SCAN relaxations in our DFT code at a strain of each sign, 28 runs (98 to 102 atoms): 40 to 113 s each on 16 vCPUs (AMD EPYC, Intel Xeon)."]}